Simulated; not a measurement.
{"formula": "Hf3Fe2Ru", "space_group": "P4/mmm", "property": "magnetocrystalline anisotropy and orbital moments", "method": {"name": "r²SCAN with spin–orbit coupling, in the projected form, by second variation, summed by tetrahedra", "program": "dft", "known_error": "On 20 ferromagnetic metals in our tests, given their measured structures and orders, it had the measured easy direction for 16 and the anisotropy constant within a factor of two for 10, but another order can reverse its sign. r²SCAN has no unique form for spins that can tilt. On 60 random magnets with small cells, in the DFT code but with smearing, older PAW data and coarser k-meshes, the spin–orbit part in its multicollinear form, which we trust less, differed from the projected form's by a median of 21%, and had the other sign for 6. In the projected form, second variation came within 10% of self-consistent runs for 56 of the 58 of those that had both."}, "notes": ["In the calculated order, spins are opposed in all of the Fe–Fe pairs at 3.11 Å and in none at 3.18 Å. The real crystal's pattern can be another.", "With so heavy an element, second variation can be a third off a self-consistent result.", "The anisotropy is for 0 K, and includes the dipolar energy. We haven't tested the orbital moments against measurements.", "An element's sites are numbered as they come in the structure.", "The remaining notes are on the crystal's structure and ground state.", "r²SCAN puts the magnetic metals Cr, Fe and Co too low in energy beside many of their compounds, so one that has been made can seem unstable, most of all where that element is among its competing phases.", "r²SCAN can give a metal moments that are too large, or that the real one lacks, and can choose the wrong order."], "structure": {"cell": {"a": 3.183, "c": 9.449}, "sites": [["Hf", "1a", 0, 0, 0], ["Hf", "2g", 0, 0, 0.3271], ["Fe", "2h", 0.5, 0.5, 0.1645], ["Ru", "1d", 0.5, 0.5, 0.5]], "relaxed_in": "r²SCAN", "starting_structure": "a calculated one from the Alexandria database"}, "values": {"anisotropy_constant_MJ_per_m3": -1.37, "anisotropy_energy_meV_per_magnetic_atom": -0.41, "easy_plane_at_right_angles_to": "c", "direction_is_clear_of_the_k_point_error": true, "orbital_moments_μB": {"spins along c": {"Hf2": -0.012, "Fe": 0.014}, "spins along a": {"Hf2": -0.013, "Fe": 0.011}}}, "ground_state": {"method": "r²SCAN", "program": "dft", "energy_above_hull_meV_per_atom": 42, "magnetic_order": "antiferromagnetic"}, "notes_on_the_results": {"notes": ["Spin–orbit coupling is added to the collinear state by second variation. In r²SCAN the spin moments within atomic spheres are Hf2 ±0.14, Fe ±1.13 μB.", "The spins lie in the plane at right angles to c. Along c they cost 0.41 meV per magnetic atom more, so K = −1.37 MJ/m³, to within about 0.08 from the k-points and how they are summed.", "In meV per magnetic atom, the energy along a less that along c is made of −0.358 from spin–orbit coupling in second variation with smearing, −0.045 from removing the smearing and −0.007 from the dipolar fields between the atoms (without a sample's shape). Half the change in each element's spin–orbit energy is Hf −0.422, Fe +0.062, Ru +0.078. That splits what two elements cause together equally between them, and would add up to the first part if second order were exact.", "Orbital moments are means over a site's atoms, projected on orthogonalised (Löwdin) atomic orbitals, in second variation, and positive where parallel to the atom's spin.", "The dipolar part is summed over the spin density of the run without spin–orbit coupling. It leaves out each atom's field on itself, taking an atom to be all the points that lie nearest to it.", "In its projected form, r²SCAN sees the spin density only along the direction that is being tested, so a tilt of the spins away from that direction has no exchange field.", "The finest k-mesh has 11,664 points. The directions' energies are summed on it by tetrahedra, which have no smearing but converge more slowly with the k-mesh. The density, the spin and orbital moments and the elements' shares have a Gaussian smearing of 0.1 eV. The PAW data and the cutoff, of 561 eV, are the defaults of the DFT code."]}, "run_times": {"this_property": ["r²SCAN single point (6 atoms, 432 k-points, spin-polarised): 38 s on 4 vCPUs (Intel Xeon).", "NumPy and SciPy, dipolar sum over the spin density: 4 s on 4 vCPUs (Intel Xeon).", "r²SCAN single point with force-theorem magnetic anisotropy, continued from the converged state, 2 runs (6 atoms, 432 k-points, spin-polarised): 4.9 min (3,456-point k-mesh for the non-self-consistent bands) and 9.7 min (11,664-point k-mesh for the non-self-consistent bands) on 4 vCPUs (Intel Xeon).", "Together these used 61 vCPU-minutes."]}}